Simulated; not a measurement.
{"formula": "SrBe2N2", "space_group": "I4/mcm", "property": "point defect", "of": {"defect": "S on N's site"}, "method": {"name": "DD-RSH-CAM supercell at one k-point, with the atoms held where r²SCAN left them after a search in PBEsol, and corrected for its size", "program": "VASP 6.6.1, with our DFT code for the band gap and the permittivities, and pydefect 0.10.1 for the correction", "known_error": "Seventeen donors' levels were 0.19 eV from measured ones on average, but the six deeper than 0.1 eV were 0.4 off and the worst 1.7."}, "notes": ["Charges from +1 to −1 were calculated, in a supercell of 80 atoms whose images lie 10.9 Å apart. There, at one mean-value k-point, away from Γ, VASP relaxed ten defect structures with PBEsol, and then, with r²SCAN, the best at each charge that the defect held. A relaxation stops, often at its first step in the second functional, once it is predicted to gain under 4 meV more in the first or 8 meV in the second, and that gain is counted. One that runs out of steps may have up to 50 meV left. The size correction (after Kumagai and Oba) uses a static permittivity of 10.3 to 15.2 by axis.", "Only the nearest neighbours are listed, so longer bonds may be left out.", "A shallow level's depth isn't the hybrid's own, since the model takes its mass and permittivity from the study in r²SCAN.", "The remaining notes are on the crystal's structure and ground state.", "The gap in r²SCAN is typically 20 to 30% too narrow, by our tests."], "caution": "Some of these results are doubtful; see the notes after them.", "values": {"host_band_gap_eV": 3.84, "stable_charges": [1, 0], "transition_levels": [{"charges": "+1/0", "above_valence_band_eV": 3.8, "below_conduction_band_eV": 0.04, "kind": "shallow donor"}]}, "structure": {"cell": {"a": 5.598, "c": 7.564}, "sites": [["Sr", "4a", 0, 0, 0.25], ["Be", "8h", 0.127, 0.627, 0], ["N", "8h", 0.3321, 0.8321, 0]], "relaxed_in": "r²SCAN", "starting_structure": "a measured one from the Crystallography Open Database"}, "ground_state": {"method": "r²SCAN", "program": "our DFT code", "energy_above_hull_meV_per_atom": 0, "magnetic_order": "none"}, "notes_on_the_results": {"notes": ["VASP then ran DD-RSH-CAM on two of the defect's structures and on the perfect cell, with the atoms held. Those are the states that were stable in r²SCAN or might become so, and the hybrid hasn't tested any other charge. The valence-band top is the perfect cell's highest level, moved by r²SCAN's step from its k-point to the true top, and the gap of 3.8 eV is DD-RSH-CAM's by our DFT code. DD-RSH-CAM's share of exact exchange falls from 100% at short range to 22% at long range, which is the inverse of the crystal's electronic permittivity, and is half way between at 0.4 Å.", "As the Fermi level rises through the gap, the defect's charge goes from +1 to 0. (+1/0) is shallow: no deeper state of its electron was found, and a hydrogen-like model with a calculated band mass of 0.42 free-electron masses binds it by roughly 0.041 eV. No negative state was found to be stable in the gap.", "Counting from the valence-band top, the study from r²SCAN's energies, in HSE06's gap of 3.1 eV, has (+1/0) shallow, about 0.041 eV from the conduction-band bottom by a hydrogen-like model.", "At a charge of +1, it has 3 Be at 1.92 to 2.01 Å, where N had 3 Be at 1.62 to 1.67 Å.", "In DD-RSH-CAM some of the charge is in a band at a charge of 0, so that state is left out.", "At a charge of −1 the extra electrons spread widely from each of the search's usual starting structures that settled in PBEsol, whose conduction band lies too low. So four distorted starting structures were relaxed again at a k-point where that band lies 0.38 eV higher. None gave a settled structure with those electrons localised in the gap. A DX centre isn't ruled out.", "These further numbers aren't settled. A state at a charge of 0 isn't counted, since some of the charge is in a band. If it is counted, then by DD-RSH-CAM's own states, at +1 and 0, (+1/0) lies 0.16 eV below the conduction-band bottom. The energy of so spread an electron depends on the cell. At its one k-point, the perfect crystal's lowest empty level lies 0.45 eV above the conduction-band bottom, and the electron gains up to 0.39 eV by exchange with itself."]}, "run_times": {"this_property": ["Our DFT code, r²SCAN DFPT permittivity and Born charges with their ground state (10 atoms, 5×5×5 k-mesh, further k-points of its own for the field's response): 5 s on 16 vCPUs (AMD EPYC).", "Our DFT code, RPA@r²SCAN dielectric matrix at one q-point with its ground state (10 atoms, 4 k-points, 1,064 empty bands, 150 eV screening cutoff): 7 s on 16 vCPUs (AMD EPYC).", "Our DFT code, DD-RSH-CAM single point (10 atoms, 75 k-points): 14 s on 16 vCPUs (AMD EPYC).", "Our DFT code, DD-RSH-CAM's screened stand-in single point with band energies (10 atoms, 75 k-points, bands at 6 k-points): 35 s on 16 vCPUs (AMD EPYC).", "Our DFT code, r²SCAN single point (10 atoms, 75 k-points): 5 s on 4 vCPUs (Intel Xeon 6975P-C).", "Our DFT code, HSE06 single point with band energies (10 atoms, 75 k-points, bands at 6 k-points): 44 s on 16 vCPUs (AMD EPYC).", "Our DFT code, r²SCAN single point with band energies (10 atoms, 6×6×6 k-mesh, bands at 4 k-points): 7 s on 4 vCPUs (Intel Xeon 6975P-C).", "Our DFT code, r²SCAN DFPT Γ-point phonons, permittivity and Born charges with their ground state (10 atoms, 5×5×5 k-mesh, further k-points of its own for the field's response): 14 s on 16 vCPUs (AMD EPYC).", "pydefect, finite-size charge corrections, 10 runs: 2 to 3 s each on 4 vCPUs, summing to 25 s.", "Its runs, timed or not, include those on the perfect crystal, and the semilocal search for the defect's structures."]}}